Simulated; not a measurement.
{"formula": "RbNaAl2Si2", "space_group": "P4mm", "property": "Bader charges", "method": {"name": "r²SCAN, with Bader's analysis of the density", "program": "our DFT code", "known_error": "In our tests on over 100 crystals, our DFT code's and VASP's mean charges of an element differed by 0.01 e in the median, and by about 0.3 e at most, in perchlorates, where our DFT code's match a calculation with all the electrons."}, "notes": ["Sites are numbered by element in the order of the structure's list, and are given only where an element's atoms differ by 0.05 e or more.", "A Bader charge is not an oxidation state: in a salt it's usually smaller, and in an alloy it also counts how the atoms share the space.", "Our own script averages the atoms' charges, and gives any maximum of the density on a bond between two like atoms of a non-metal or metalloid to those atoms.", "Electrons between the atoms, as in an electride, count as an atom's unless the density has a maximum there."], "values": {"mean_charges_e": {"Rb": 0.7, "Na": 0.81, "Al": 1.72, "Si": -2.48}, "charges_of_unlike_sites_e": {"Si1": -2.53, "Si2": -2.44}, "mean_basin_volumes_Å3": {"Rb": 31.9, "Na": 11.9, "Al": 8.9, "Si": 44.6}}, "structure": {"cell": {"a": 4.167, "c": 8.692}, "sites": [["Rb", "1a", 0, 0, 0], ["Na", "1b", 0.5, 0.5, 0.3405], ["Al", "2c", 0.5, 0, 0.6226], ["Si", "1a", 0, 0, 0.4444], ["Si", "1b", 0.5, 0.5, 0.7919]], "relaxed_in": "r²SCAN", "starting_structure": "a calculated one from the Open Quantum Materials Database"}, "ground_state": {"method": "r²SCAN", "program": "our DFT code", "energy_above_hull_meV_per_atom": 14, "magnetic_order": "none"}, "run_times": {"this_property": ["Our DFT code, r²SCAN single point with Bader charges (6 atoms, 576 k-points): 16 s on 4 vCPUs (Intel Xeon)."]}}